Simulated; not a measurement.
{"formula": "AgCuZrTe3", "space_group": "C2/m", "property": "band gap under pressure", "method": {"name": "r²SCAN+rVV10, from cells of slightly less and more volume with the shape and atoms relaxed, at 0 K", "program": "dft", "known_error": "In our tests of r²SCAN on nine mostly stiff crystals without moments, the gap's dE/d ln V was on average 1.0 eV from the measured one and its dE/dP 7 meV per GPa, though a soft crystal's error per GPa can be many times that."}, "notes": ["The slopes leave out spin–orbit coupling, which can change them.", "The remaining notes are on the crystal's structure and ground state.", "r²SCAN+rVV10 puts Cu's and Ag's filled d levels too high, so such a compound's gap is typically 0.6 to 1.1 eV too narrow, and can close.", "With spin–orbit coupling a gap in r²SCAN+rVV10 is usually too narrow, so it needn't be nearer the real one than the gap without."], "structure": {"cell": {"a": 20.537, "b": 4.095, "c": 7.612, "beta": 95.57}, "sites": [["Ag", "4i", 0.2038, 0, 0.4486], ["Cu", "4i", 0.4562, 0, 0.8586], ["Zr", "4i", 0.1453, 0, 0.0577], ["Te", "4i", 0.0716, 0, 0.3452], ["Te", "4i", 0.2542, 0, 0.7998], ["Te", "4i", 0.4149, 0, 0.1685]], "relaxed_in": "r²SCAN+rVV10", "starting_structure": "a calculated one, made by putting other elements into a structure from the Materials Project or the Crystallography Open Database and relaxing it with the learned potential PET-OMat"}, "values": {"gap_slope_with_pressure_meV_per_GPa": -64.8, "gap_slope_with_log_volume_eV": 2.66, "least_direct_gap_slope_with_log_volume_eV": 2.23, "hydrostatic_bulk_modulus_GPa": 41.1}, "ground_state": {"method": "r²SCAN+rVV10", "program": "dft", "energy_above_hull_meV_per_atom": 0, "band_gap_eV": 0.38, "band_gap_with_spin_orbit_eV": 0.26, "magnetic_order": "none"}, "notes_on_the_results": {"notes": ["With 1% less and more volume (steps of 0.01 in ln V), and the shape and atoms relaxed, the pressure changes by +0.43 and −0.40 GPa, which is a bulk modulus of 41.1 GPa. Each 1% of volume changes a by 0.25%, b by 0.29% and c by 0.49%, and the angles too.", "The r²SCAN+rVV10 gap changes by −27 meV when squeezed and by +26 meV when stretched, so dE/d ln V is 2.66 eV and dE/dP is −64.8 meV per GPa.", "The least direct gap changes by −23 meV when squeezed and by +22 meV when stretched, so its dE/d ln V is 2.23 eV and its dE/dP is −54.3 meV per GPa."]}, "run_times": {"this_property": ["r²SCAN+rVV10 relaxation in a fixed cell, 7 runs (12 atoms, 135 k-points): from 14 s (1 step) to 35 s (6 steps) on 16 vCPUs (AMD EPYC), summing to 2.8 min.", "r²SCAN+rVV10 single point with band energies, 3 runs (12 atoms, 80 k-points, bands at 35 k-points): 10 to 11 s each on 16 vCPUs (AMD EPYC), summing to 32 s.", "Together these used 53 vCPU-minutes."]}}